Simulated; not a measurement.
{"formula": "Mg16Al12S", "space_group": "R3m", "property": "relaxed structure and formation energy", "method": {"name": "r²SCAN", "program": "dft", "known_error": "On alloys and other crystals with few anions or none in our tests, it missed measured formation enthalpies by 0.05 eV per atom and volumes by 1.5% on average. Its competing phases and elements may have used any of our builds. Put on one zero, their energies agreed within 0.13 meV per atom in nine of ten, but about one magnetic run in fifty ended in another state."}, "notes": ["A learned potential took the relaxation's first steps, and DFT finished it. No distortion of lower symmetry was looked for, except any that an order of spins or orbitals brings, so the crystal may be unstable against one.", "The hull is built from a list of measured and predicted phases of these elements, in the same method. Most of those were relaxed by a learned potential and then loosely by DFT, which in a few left the potential's cell as it was.", "The states at the Fermi level are averaged over about 0.1 eV.", "A label such as Mg1 counts that element's sites, in the structure's order.", "The formation energy is relative to hcp Mg, fcc Al and orthorhombic S₈.", "Our list of phases has no other structure of this formula, so none was compared."], "structure": {"cell": {"a": 14.6, "c": 9.303}, "sites": [["Mg", "3a", 0, 0, 0], ["Mg", "9b", 0.094, 0.906, 0.4608], ["Mg", "9b", 0.116, 0.884, 0.8556], ["Mg", "9b", 0.1998, 0.8002, 0.0822], ["Mg", "18c", 0.0446, 0.3596, 0.331], ["Al", "9b", 0.2047, 0.7953, 0.5776], ["Al", "9b", 0.27, 0.73, 0.3544], ["Al", "18c", 0.1462, 0.48, 0.8124], ["S", "3a", 0, 0, 0.3699]], "relaxed_in": "r²SCAN", "before_relaxation": {"source": "a calculated one from the Alexandria database", "space_group": "R3m", "cell": {"a": 14.701, "c": 9.328}, "sites": [["Mg", "3a", 0, 0, 0], ["Mg", "9b", 0.0944, 0.9056, 0.4544], ["Mg", "9b", 0.1154, 0.8846, 0.85], ["Mg", "9b", 0.1996, 0.8004, 0.0762], ["Mg", "18c", 0.045, 0.3603, 0.3259], ["Al", "9b", 0.2041, 0.7959, 0.5706], ["Al", "9b", 0.27, 0.73, 0.3491], ["Al", "18c", 0.146, 0.4792, 0.8067], ["S", "3a", 0, 0, 0.3583]]}}, "values": {"formation_energy_eV_per_atom": -0.029, "energy_above_hull_meV_per_atom": 103, "cohesive_energy_eV_per_atom": 2.56, "band_gap_eV": 0.0, "states_at_fermi_level_per_eV_per_atom": 0.34, "unenhanced_sommerfeld_coefficient_mJ_per_K2_per_mol_of_atoms": 0.8, "density_g_per_cm3": 2.16, "volume_Å3_per_atom": 19.74, "magnetic_order": "none", "dimensions_of_bonding": 3, "is_polar": true, "nearest_neighbours_Å": {"Mg–S": 2.52, "Al–Al": 2.65, "Mg–Al": 2.85, "Mg–Mg": 2.99}, "neighbours": {"Mg1": "12 Al (6 at 3.05, 3 at 3.32 and 3 at 3.36 Å) and 3 Mg at 3.23 Å", "Mg2": "1 S at 2.52 Å, 5 Al (2 at 2.98, 1 at 3.00 and 2 at 3.23 Å) and 6 Mg (2 at 3.03, 2 at 3.17 and 2 at 3.29 Å)", "Mg3": "9 Al at 2.99 to 3.45 Å and 6 Mg at 2.99 to 3.57 Å", "Mg4": "7 Mg at 2.99 to 3.11 Å and 5 Al (2 at 3.04, 2 at 3.07 and 1 at 3.09 Å)", "Mg5": "5 Al at 2.85 to 3.09 Å and 8 Mg at 3.05 to 3.57 Å", "Al1": "3 Al (1 at 2.65 and 2 at 2.73 Å) and 9 Mg at 2.94 to 3.42 Å [distorted icosahedron]", "Al2 and Al3": "3 Al at 2.65 to 2.77 Å and 8 Mg at 2.85 to 3.45 Å", "S": "3 Mg at 2.52 Å"}, "lowest_mixture_of_other_formulas": [{"formula": "Mg3Al2", "space_group": "P4_132", "share_of_atoms": 0.776, "formation_energy_eV_per_atom": -0.018, "structure_is_from": "OQMD"}, {"formula": "MgAl2", "space_group": "P6_3/mmc", "share_of_atoms": 0.155, "formation_energy_eV_per_atom": -0.012, "structure_is_from": "the Materials Project"}, {"formula": "MgS", "space_group": "Fm-3m", "share_of_atoms": 0.069, "formation_energy_eV_per_atom": -1.677, "structure_is_from": "the Materials Project"}], "energy_above_that_mixture_meV_per_atom": 103}, "notes_on_the_results": {"notes": ["No moments survive from a start with parallel spins."]}, "run_times": {"relaxation_and_ground_state": ["The learned potential PET-MAD, first guess at the structure, which DFT may not use (29 atoms): 14 s on 4 vCPUs (Intel Xeon).", "r²SCAN single point, 2 runs (29 atoms): 31 s (4×4×4 k-mesh, light settings) and 79 s (3×3×3 k-mesh, spin-polarised) on 4 vCPUs (Intel Xeon).", "r²SCAN single point, 2 runs (29 atoms): 16 s (4×4×4 k-mesh, spin-polarised, light settings) and 40 s (6×6×6 k-mesh) on 16 vCPUs (Intel Xeon).", "r²SCAN relaxation (29 atoms, 80 k-points, 5 steps): 25 s on 16 vCPUs (Intel Xeon).", "r²SCAN single point with band energies (29 atoms, 5×5×5 k-mesh, bands at 66 k-points): 41 s on 16 vCPUs (Intel Xeon).", "Together these used 41 vCPU-minutes."]}}